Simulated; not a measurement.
{"formula": "YAgZnIn", "space_group": "F-43m", "property": "optical response and colour of a metal", "method": {"name": "r²SCAN", "program": "dft", "known_error": "In our tests on 21 metals, its reflectance near 633 nm missed the measured one by 4 percentage points in the median, but by 19 to 28 in copper, TiN and AuAl₂, and in an earlier test by 38 in VN."}, "notes": ["The spectrum is that of independent particles, without local fields or spin–orbit coupling. The free electrons' damping isn't calculated, but taken as 0.1 eV. The transitions between bands are smeared by 0.1 eV, and their lifetimes, which would smooth peaks and dips, are left out.", "A reflectance is a flat surface's at normal incidence, and the colour is that of its mirror reflection in daylight. They and ε are means over polarisations. The film is free-standing and has that mean ε, and the sunlight is AM1.5G. The sphere is far smaller than the wavelength, and a value for a range is a mean over photon energy.", "r²SCAN puts the filled d bands of Ag too high, so any transitions from them begin too low, in a true metal by some tenths of an eV.", "The lowest plasmon is taken as the first energy at which ε₁ rises through zero with an ε₂ under 2, or under 5 if that zero is sharp. The strongest peak of energy loss can lie far higher. Over 8 eV ε₁ often grazes zero, so the plasmon can be many eV wide, and another zero could have counted. Its energy hasn't been tested against measurement."], "structure": {"cell": {"a": 6.88}, "sites": [["Y", "4a", 0, 0, 0], ["Ag", "4c", 0.25, 0.25, 0.25], ["Zn", "4d", 0.75, 0.75, 0.75], ["In", "4b", 0.5, 0.5, 0.5]], "relaxed_in": "r²SCAN", "starting_structure": "a calculated one from the Alexandria database"}, "values": {"unscreened_plasma_energy_of_free_electrons_eV": 5.68, "lowest_plasmon_eV": 12.49, "interband_onset_eV": null, "reflectance_percent": {"450 nm": 55, "550 nm": 61, "633 nm": 68, "650 nm": 67}, "permittivity_at_633_nm": {"ε1": -11, "ε2": 30}, "interband_ε2": {"0.5 eV": 3.6, "0.75 eV": 6.0, "1 eV": 8.3, "1.25 eV": 15, "1.5 eV": 35, "2 eV": 27, "3 eV": 13, "5 eV": 6.0}, "plasmonic_quality_−ε1/ε2_at_633_nm": 0.38, "colour_CIELAB": {"L*": 83, "a*": 2, "b*": 7, "C*": 7}, "sunlight_absorbed_by_an_opaque_piece_percent": 40, "daylight_through_a_10_nm_film_percent": 21, "absorption_of_a_small_sphere_in_water_um2_per_um3": {"400 to 700 nm": 15, "700 to 1350 nm": 4.7}, "mean_interband_ε2_from_800_to_2500_nm": 13}, "ground_state": {"method": "r²SCAN", "program": "dft", "energy_above_hull_meV_per_atom": 61, "magnetic_order": "none"}, "notes_on_the_results": {"notes": ["The mean ε₁ first rises through zero at 1.02 eV, but with an ε₂ of 11 that is too damped to count as a plasmon. The lowest zero that is sharp, or has little loss, is the plasmon at 12.49 eV.", "Up to 8 eV, the mean ε₂ of the transitions between bands has a local peak of 39 at 1.7 eV. It is already over 1 at 0.3 eV, the lowest energy that is looked at, so no onset is given. A clear window, in which it stays under 1 just above the plasmon, is looked for only where the plasmon lies under 5 eV.", "Between 0.5 and 5 eV, a small sphere of it in water absorbs with its most prominent peak at 0.99 eV, where its cross-section for each volume is 9.2 μm² per μm³ and ε is −2.3 + 11i. By 5 eV that cross-section has risen further, to 88. The sphere's plasmon needs ε₁ near −3.5 and a small ε₂."]}, "run_times": {"this_property": ["r²SCAN single point with independent-particle optics (4 atoms, 9×9×9 k-mesh, 57 bands, k·p interpolation between the k-points): 28 s on 4 vCPUs (AMD EPYC)."]}}